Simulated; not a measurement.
{"what": "The least recoil energy that knocks F off a surface, as in sputtering and in the ion step of plasma atomic layer etching", "surface": "bare α-quartz SiO₂(0001), closed by siloxane bridges, then modified (added HF: 1 in the cell, or 0.7 per nm²)", "kick": "It's given to the F atom, along the outward normal.", "series": "Other records change the material, its ending, the modifier, its coverage, the kicked atoms or the angle.", "method": "Born–Oppenheimer molecular dynamics in plane-wave PAW DFT, with r²SCAN in VASP, a cutoff of 400 eV and no dipole correction. It has Γ alone, Gaussian smearing of 0.08 eV, whose free energy it follows, and the PAW files F, H, O and Si.", "search": "The kicked atoms are given one common velocity, and the rest start still, at 0 K. Velocity Verlet moves them on VASP's forces, with no thermostat and a time step that keeps each move under about 0.1 Å. As bonds stretch, the electrons are solved again from spin-polarised starts, and a lower state is taken. A trial near the threshold then goes back to about where that state became the lower. The energy that it still gains is added to the outward motion of the kicked atoms and their ligands. A trial ends once the leading atom has turned back, or has come clear, with whatever it carries, by 2.5 Å more than the covalent radii's sum and at least 4 Å, or by 0.8 Å less once it's over the whole slab and pulled by under 0.2 eV/Å. One that does neither in 1.6 ps or 700 steps, or that nears the slab's next image, counts as not leaving. One that is clear counts as leaving if it has energy to spare. That is its kinetic energy along the normal, less the binding that remains and the numerical drift of the total energy, of which a hot molecule, or one with atoms that weren't kicked, is charged only its rise's share. The binding comes from the slab and the fragment calculated apart, each neutral and as it stands. Kicks are tried until one that takes it off and one that doesn't lie within 6%. That assumes that a stronger kick never does less, which can fail where the atom runs into others or can take them with it. Where that seemed likely, a weaker kick was tried too.", "limits": "This is one site and one direction, and counts only the first flight. What leaves is taken to be neutral, and the electrons stay in their lowest state that was found. Their total spin is free to change, which a real flight may be too quick for, and would then cost more. There are no vibrations, which would spread the threshold, and no spin–orbit coupling, which would lower it for a heavy open-shell atom. It isn't the ion energy at which sputtering begins, since an ion passes on only part of its energy, and that has to be turned outwards.", "check_against_measurements": "Three thresholds in r²SCAN were checked against electron-beam damage. A threshold's largest part is the energy to free an atom, which was checked by 24 elements' cohesive energies, without zero-point or spin–orbit terms. In r²SCAN those are a mean of 0.36 eV (6%) off, and the differences between elements 0.51 eV (25%), of which 94% have the right sign. The three thresholds meet the marks that were set beforehand, and those differences miss theirs, of 20%. Neither check has a surface of this sort, so it's unchecked.", "slab": "FH₁₅O₇₇Si₃₅, over 144 Å². The slab was cut from the bulk crystal, with five planes of Si. Its lowest layers are held at the bulk's places, and their cut bonds are capped with OH. Its top was annealed with the learned potential PET-MAD-S 1.6, and r²SCAN+rVV10 then chose among several forms. Of the surface before its modification: Its highest filled level lies at its back. The modified layer is the lowest, in r²SCAN+rVV10 in our DFT code, of those that learned potentials proposed after 4,128 trial structures. A plasma leaves a layer that is less ordered, and often thicker. Its lattice is r²SCAN+rVV10's, from our DFT code. Its free atoms were relaxed in r²SCAN in VASP, to a largest force of 0.03 eV/Å.", "threshold_in_r²SCAN": {"eV": 8.13, "between_eV": [7.736, 8.162], "found": "where the spare energy vanishes, by interpolation", "the_F_leaves_just_above_it_as": "F", "ratio_to_the_frozen_removal_energy": 1.15}, "the_kicked_atoms": {"about": "In r²SCAN, before the kick. Bonds are judged by distance, up to 1.25 times the covalent radii's sum, but none is counted between a compound's cations, and only one for an H on a non-metal. Bader's charges scatter by about 0.1 e between like atoms.", "kicked_mass_Da": 19.0, "depth_of_the_F_under_the_highest_atom_Å": 0.0, "bonds_to_the_rest_Å": {"F–Si": [1.57]}, "Bader_charges_e": {"the_kicked_F": -0.83, "mean_of_the_atoms_that_hold_it": {"Si": 3.25}}, "the_slab's_gap_on_these_k_points_eV": 6.39}, "frozen_removal_energy": {"about": "The energy to take the kicked atoms far away with every atom frozen, theirs and the slab's, as single points on the r²SCAN structure. The slab and the free atoms are each neutral, and each the lowest that a few starting spins led to. The other methods start from r²SCAN's electronic states, and only rVV10 has long-range dispersion. Nothing relaxes, so it's more than a desorption energy.", "eV": {"r²SCAN": 7.05, "r²SCAN+rVV10": 7.09, "PBEsol": 7.38, "RPBE": 6.74, "HSE06": 6.92}, "the_methods": "agree that it costs energy", "spread_eV": 0.64, "spread_%_of_r²SCAN's": 9.0, "moments_in_r²SCAN_μB": {"free F": 1, "the slab that is left": 1.0}}, "trials_in_r²SCAN": [{"kick_eV": 7.736, "outcome": "F comes clear, but would fall back", "after_fs": 118, "steps_calculated": 87, "highest_rise_Å": 3.07, "kinetic_energy_along_the_normal_eV": 0.03, "binding_that_remains_eV": 0.35, "spare_eV": -0.41, "gained_by_changes_of_spin_state_eV": 0.03, "drift_of_the_total_energy_%_of_the_kick": 1.2}, {"kick_eV": 8.162, "outcome": "F leaves", "after_fs": 68, "steps_calculated": 54, "highest_rise_Å": 2.98, "kinetic_energy_along_the_normal_eV": 0.63, "binding_that_remains_eV": 0.51, "spare_eV": 0.03, "gained_by_changes_of_spin_state_eV": 0.01, "drift_of_the_total_energy_%_of_the_kick": 1.1}, {"kick_eV": 10.18, "outcome": "F leaves", "after_fs": 43, "steps_calculated": 38, "highest_rise_Å": 2.97, "kinetic_energy_along_the_normal_eV": 2.96, "binding_that_remains_eV": 0.34, "spare_eV": 2.54, "gained_by_changes_of_spin_state_eV": 0.02, "drift_of_the_total_energy_%_of_the_kick": 0.8}], "the_slowest_flight_that_left": {"about": "In r²SCAN, after the kick of 8.162 eV. The rise, the kinetic energy and the pull are along the normal, for the centre of mass of the kicked atoms with any ligands that hung on them, less any that have broken away. Their moment is that within the PAW spheres, which hold only part of it.", "columns": ["fs", "rise_Å", "kinetic_energy_eV", "the_cell's_potential_energy_eV", "pull_back_eV_per_Å", "moment_μB"], "rows": [[6.22, 0.53, 6.01, 2.12, 5.26, 0.0], [13.91, 1.06, 3.54, 4.35, 4.0, 0.0], [22.9, 1.53, 2.03, 5.78, 2.29, 0.41], [34.9, 2.01, 1.25, 6.47, 1.12, 0.59], [51.4, 2.53, 0.83, 6.93, 0.6, 0.59]], "hardest_pull_eV_per_Å": 5.28, "at_a_rise_of_Å": 0.45, "as_F_comes_clear": {"angle_from_the_normal_deg": 16, "kinetic_energy_of_its_sideways_motion_eV": 0.05, "kinetic_energy_of_the_slab_eV": 0.35, "largest_move_of_an_atom_of_the_slab_Å": 0.58}}, "least_energy_of_a_particle_that_could_give_the_kick": {"about": "By the kinematics of one elastic head-on collision, from the r²SCAN threshold. They hold only for one direct hit from behind the atom, as by an electron that has crossed a thin foil, and aren't thresholds for a plasma's ions.", "an_ion_eV": {"He": 14.1, "Ne": 8.14, "Ar": 9.31, "Kr": 13.5, "Xe": 18.4}, "an_electron_keV": 66.1}, "tests_of_the_method": {"The frozen removal energy in r²SCAN on a shifted 2×2 mesh": {"eV": 7.06, "difference_eV": 0.0, "difference_%": 0.0}, "The whole search in PBEsol, on the slab relaxed in it at the same lattice": {"eV": 8.44, "difference_eV": 0.31, "difference_%": 3.8, "between_eV": [8.336, 8.794]}, "The whole search in RPBE, on the slab relaxed in it at the same lattice": {"eV": 7.7, "difference_eV": -0.44, "difference_%": -5.4, "between_eV": [7.339, 7.743]}}, "structure": {"about": "In Å, with atoms counted from 0.", "cell": [[12.878, 0.0, 0.0], [-6.439, 11.153, 0.0], [0.0, 0.0, 24.2]], "symbols": ["Si", "Si", "Si", "Si", "Si", "Si", "Si", "O", "O", "O", "O", "O", "O", "O", "O", "O", "O", "O", "O", "O", "O", "Si", "Si", "Si", "Si", "Si", "Si", "Si", "O", "O", "O", "O", "O", "O", "O", "O", "O", "O", "O", "O", "O", "O", "H", "H", "H", "H", "H", "H", "H", "H", "H", "H", "H", "H", "H", "H", "O", "O", "O", "O", "O", "O", "O", "O", "O", "O", "O", "O", "O", "O", "Si", "Si", "Si", "Si", "Si", "Si", "Si", "O", "O", "O", "O", "O", "O", "O", "O", "O", "O", "O", "O", "O", "O", "Si", "Si", "Si", "Si", "Si", "Si", "Si", "O", "O", "O", "O", "O", "O", "O", "O", "O", "O", "O", "O", "O", "O", "Si", "Si", "Si", "Si", "Si", "Si", "Si", "O", "O", "O", "O", "O", "O", "O", "H", "F"], "positions": [[-0.493, 2.562, 3.098], [-1.413, 7.342, 3.098], [4.106, 0.968, 3.098], [3.186, 5.748, 3.098], [2.267, 10.528, 3.098], [7.786, 4.155, 3.098], [6.866, 8.935, 3.098], [0.478, 3.7, 3.697], [-0.442, 8.48, 3.697], [5.077, 2.107, 3.697], [4.157, 6.887, 3.697], [9.677, 0.514, 3.697], [8.757, 5.293, 3.697], [-5.042, 10.073, 3.697], [-2.709, 11.097, 4.291], [2.81, 4.724, 4.291], [1.891, 9.504, 4.291], [7.41, 3.131, 4.291], [6.49, 7.911, 4.291], [-0.869, 1.538, 4.291], [-1.789, 6.317, 4.291], [-3.974, 10.299, 4.89], [1.545, 3.926, 4.89], [0.625, 8.706, 4.89], [6.144, 2.333, 4.89], [5.224, 7.113, 4.89], [10.744, 0.739, 4.89], [-3.054, 5.519, 4.89], [0.299, 1.628, 2.0], [-0.621, 6.408, 2.0], [4.898, 0.035, 2.0], [3.978, 4.815, 2.0], [3.058, 9.595, 2.0], [8.578, 3.222, 2.0], [7.658, 8.001, 2.0], [-1.658, 3.46, 2.441], [-2.578, 8.24, 2.441], [2.942, 1.867, 2.441], [2.022, 6.647, 2.441], [7.541, 0.274, 2.441], [6.621, 5.054, 2.441], [5.701, 9.833, 2.441], [0.004, 0.703, 2.009], [-0.916, 5.483, 2.009], [-1.836, 10.263, 2.009], [3.683, 3.89, 2.009], [2.764, 8.669, 2.009], [8.283, 2.296, 2.009], [7.363, 7.076, 2.009], [10.314, 3.192, 2.192], [-3.484, 7.972, 2.192], [2.035, 1.599, 2.192], [1.115, 6.379, 2.192], [6.634, 0.006, 2.192], [5.714, 4.786, 2.192], [4.794, 9.565, 2.192], [1.924, 2.477, 5.476], [1.031, 7.259, 5.456], [6.513, 0.882, 5.484], [5.606, 5.672, 5.483], [4.744, 10.487, 5.556], [10.199, 4.062, 5.463], [-3.503, 8.869, 5.469], [-4.586, 11.132, 6.131], [0.93, 4.772, 6.123], [0.028, 9.537, 6.135], [5.587, 3.192, 6.142], [4.573, 7.977, 6.096], [10.105, 1.58, 6.106], [-3.59, 6.348, 6.157], [1.839, 1.476, 6.73], [0.895, 6.27, 6.713], [-0.023, 11.03, 6.736], [5.554, 4.687, 6.75], [4.584, 9.435, 6.76], [10.091, 3.066, 6.718], [-3.915, 7.84, 6.656], [0.524, 1.55, 7.685], [-0.445, 6.437, 7.629], [-1.348, 11.098, 7.674], [4.233, 4.779, 7.697], [3.29, 9.581, 7.719], [8.785, 3.157, 7.683], [7.402, 7.799, 7.004], [3.073, 1.851, 7.706], [2.119, 6.606, 7.716], [7.636, 0.234, 7.738], [6.78, 5.074, 7.738], [5.837, 9.638, 7.815], [-1.542, 3.399, 7.694], [-3.083, 8.276, 7.971], [-1.414, 3.51, 9.305], [-2.581, 8.245, 9.492], [3.196, 1.932, 9.323], [2.23, 6.697, 9.33], [7.745, 0.31, 9.354], [6.881, 5.173, 9.349], [5.981, 9.83, 9.442], [-0.399, 4.696, 9.658], [-1.459, 9.38, 9.696], [4.22, 3.091, 9.739], [3.267, 7.853, 9.735], [8.738, 1.495, 9.768], [7.889, 6.307, 9.87], [-5.892, 11.036, 9.741], [1.737, 2.207, 9.948], [0.761, 6.992, 9.926], [6.276, 0.502, 9.977], [5.412, 5.422, 9.972], [4.504, 10.147, 9.997], [10.012, 3.771, 9.945], [-3.771, 8.495, 10.552], [0.473, 1.435, 9.313], [-0.514, 6.254, 9.256], [-1.436, 10.931, 9.297], [4.152, 4.646, 9.323], [3.225, 9.41, 9.345], [8.721, 3.037, 9.312], [7.743, 7.666, 10.721], [-0.868, 2.104, 9.872], [-1.894, 6.826, 9.819], [3.688, 0.499, 9.859], [2.791, 5.29, 9.874], [1.885, 10.068, 9.908], [7.397, 3.736, 9.87], [6.507, 8.494, 10.13], [6.951, 8.602, 7.318], [7.483, 7.361, 12.242]], "held_atoms": [0, 1, 2, 3, 4, 5, 6, 7, 8, 9, 10, 11, 12, 13, 14, 15, 16, 17, 18, 19, 20, 21, 22, 23, 24, 25, 26, 27, 28, 29, 30, 31, 32, 33, 34, 35, 36, 37, 38, 39, 40, 41, 42, 43, 44, 45, 46, 47, 48, 49, 50, 51, 52, 53, 54, 55], "kicked_atoms": [127], "direction_of_the_kick": [0, 0, 1], "moves_of_over_0.2_Å_by_the_end_of_the_trial_at_8.162_eV": {"O 88": [0.01, -0.18, 0.15], "O 90": [-0.17, -0.02, 0.15], "O 103": [-0.15, -0.1, 0.55], "O 111": [0.08, -0.09, 0.27], "Si 118": [0.0, 0.04, 0.32], "O 125": [-0.02, 0.12, 0.44], "F 127": [0.25, 0.31, 2.98]}}, "run_times": ["r²SCAN relaxation in VASP (128 atoms): 777 s on 32 vCPUs (Intel Xeon).", "single point in VASP (r²SCAN), 7 runs (127 to 128 atoms): 91 to 501 s each on 32 vCPUs (AMD EPYC, Intel Xeon).", "single points of a free atom or molecule in VASP, in several spin states (r²SCAN) (1 atoms): 45 s on 16 vCPUs (AMD EPYC).", "a leg of a r²SCAN trajectory in VASP, 4 runs (128 atoms): 3,135 to 4,571 s each on 32 vCPUs (Intel Xeon).", "PBEsol relaxation in VASP (128 atoms): 402 s on 32 vCPUs (Intel Xeon).", "a leg of a PBEsol trajectory in VASP, 2 runs (128 atoms): 1,581 to 1,605 s each on 32 vCPUs (Intel Xeon).", "single point in VASP (PBEsol), 2 runs (127 atoms): 142 to 183 s each on 32 vCPUs (AMD EPYC, Intel Xeon).", "single points of a free atom or molecule in VASP, in several spin states (PBEsol) (1 atoms): 35 s on 16 vCPUs (AMD EPYC).", "RPBE relaxation in VASP (128 atoms): 424 s on 32 vCPUs (AMD EPYC).", "a leg of a RPBE trajectory in VASP, 3 runs (128 atoms): 2,336 to 3,054 s each on 32 vCPUs (AMD EPYC).", "single point in VASP (RPBE), 3 runs (127 atoms): 180 to 209 s each on 32 vCPUs (AMD EPYC, Intel Xeon).", "single points of a free atom or molecule in VASP, in several spin states (RPBE) (1 atoms): 14 s on 16 vCPUs (AMD EPYC).", "single points in VASP (r²SCAN, r²SCAN+rVV10, PBEsol, RPBE), 2 runs (127 to 128 atoms): 173 to 362 s each on 32 vCPUs (AMD EPYC, Intel Xeon).", "single points of a free atom or molecule in VASP, in several spin states (r²SCAN, r²SCAN+rVV10, PBEsol, RPBE) (1 atoms): 59 s on 16 vCPUs (AMD EPYC).", "r²SCAN single point in VASP, with Bader's charges by critic2 (128 atoms): 127 s on 32 vCPUs (Intel Xeon).", "single points in VASP (r²SCAN, HSE06), 2 runs (127 to 128 atoms): 547 to 764 s each on 32 vCPUs (Intel Xeon).", "single points of a free atom or molecule in VASP, in several spin states (r²SCAN, HSE06) (1 atoms): 47 s on 16 vCPUs (AMD EPYC)."]}